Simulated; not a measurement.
{"formula": "Nd(HCO2)3", "space_group": "R3m", "property": "surface energy and band edges", "of": {"face": "(1 1 -2 0)", "termination": "O, with H at 0.43 Å, C at 0.73 Å and O at 1.82 Å beneath it as cut"}, "method": {"name": "r²SCAN on a slab, with HSE06 for the band edges that are marked so", "program": "our DFT code", "known_error": "In our tests on ten faces, ionisation energies were on average 0.4 eV off in HSE06 and 0.8 in r²SCAN, and up to 1.1 and 1.7 too low (MgO), and seven faces' affinities 0.3 and 0.4 eV off on average, and up to 0.9 and 1.2; the surface energy is untested."}, "notes": ["The cut isn't flat, but goes round some atoms.", "The cut breaks 8.0 Nd–O (2.46 Å) bonds per nm², for the two new faces together.", "The band edges leave out the 4f levels of Nd, which may really lie in the gap and set the ionisation energy or the affinity.", "The slab is bare and stoichiometric. A learned potential (PET-OMat) chose its cut and starting positions, from which r²SCAN relaxed it, with its middle held. A reconstruction may have been missed.", "The remaining notes are on the crystal's structure and ground state.", "Nd is calculated as trivalent, with its 4f electrons held in the core, so their moment and levels are left out. Its PAW file is pslibrary's, regenerated with an added f projector that was set by agreement with VASP.", "The gap in r²SCAN is usually too narrow, but the 4f levels that are left out, above all Pr's and Tb's, can really lie inside a wide gap, and make the real one narrower still."], "caution": "Some of these results are doubtful; see the notes after them.", "values": {"surface_energy_J_per_m2": 0.26, "ionisation_energy_eV": 6.94, "electron_affinity_eV": 2.21, "ionisation_energy_hse06_eV": 7.75, "electron_affinity_hse06_eV": 1.71, "gap_at_face_eV": 4.73, "tensile_surface_stress_averaged_over_directions_N_per_m": 0.3, "outer_atoms_move_out_from_slab_middle_A": {"O": -0.83}}, "structure": {"cell": {"a": 10.588, "c": 4.082}, "sites": [["Nd", "3a", 0, 0, 0], ["H", "9b", 0.1613, 0.8387, 0.4634], ["C", "9b", 0.1802, 0.8198, 0.2082], ["O", "9b", 0.1339, 0.8661, 0.983], ["O", "9b", 0.2485, 0.7515, 0.1628]], "relaxed_in": "r²SCAN", "starting_structure": "a measured one from the Crystallography Open Database", "slab": {"atoms": 39, "thickness_A": 15.9, "surface_cell": {"a": 4.08, "b": 6.26, "gamma": 77.5}}}, "ground_state": {"method": "r²SCAN", "program": "our DFT code", "energy_above_hull_meV_per_atom": 122, "magnetic_order_without_4f_moments": "none"}, "notes_on_the_results": {"notes": ["Relaxing moves O atoms by up to 2.6 Å, so the values are of a face that has rearranged, and may no longer end as it was cut."]}, "run_times": {"this_property": ["The learned potential PET-OMat, first guess at the structure, which DFT may not use (13 atoms): 10 s on 4 vCPUs (Intel Xeon).", "The learned potential PET-OMat, screening and relaxations of candidate slabs, 3 runs (at most 128 atoms): from 2.3 min (1 face) to 12 min (12 faces) on 16 vCPUs (AMD EPYC), summing to 19 min.", "Our DFT code, r²SCAN relaxation in a fixed cell, 2 runs (12 k-points, cell with vacuum, 9 steps): 24 s (26 atoms) and 32 s (39 atoms) on 16 vCPUs (Intel Xeon).", "Our DFT code, r²SCAN single point, 5 runs: from 22 s (13 atoms, 112 k-points) to 47 s (26 atoms, 20 k-points, cell with vacuum) on 4 vCPUs (Intel Xeon), summing to 2.4 min.", "Our DFT code, r²SCAN single point, 3 runs (cell with vacuum): from 31 s (39 atoms, 20 k-points) to 49 s (78 atoms, 12 k-points) on 16 vCPUs (Intel Xeon), summing to 1.9 min.", "Our DFT code, r²SCAN single point with band energies (39 atoms, 20 k-points, bands at 35 k-points, cell with vacuum): 23 s on 16 vCPUs (AMD EPYC).", "Our DFT code, r²SCAN single point with band energies, 2 runs (13 atoms, bands at 1 k-point): 11 s (45 k-points) and 11 s (54 k-points) on 4 vCPUs (Intel Xeon).", "Our DFT code, HSE06 single point with band energies (13 atoms, 45 k-points, bands at 1 k-point): 18 s on 16 vCPUs (Intel Xeon).", "Our DFT code, HSE06 single point (26 atoms, 6 k-points, cell with vacuum): 88 s on 16 vCPUs (Intel Xeon).", "Together these used 6.5 vCPU-hours.", "These runs were for 3 cuts of its faces together."]}}